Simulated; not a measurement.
{"material": "amorphous Fe₆₆B₂₉C₅", "nominal_atomic_percent": {"B": 29.0, "C": 5.0, "Fe": 66.0}, "how_its_cells_were_made": "The learned potential PET-OMat-S 1.0 cooled 4 melts of about 100 atoms (starting temperature 2300 to 2600 K) at 64 to 71 K/ps, with its pressure corrected to DFT's, to 45% of their starting temperature, and then to 300 K in a few ps. VASP, in r²SCAN at one k-point, with collinear spin from a ferromagnetic start, then relaxed each glass's atoms and volume at 0 K. So fast a quench leaves more disorder than a real glass has, and the composition may really crystallise or unmix.", "cell": "Number 4 of 4. One cell's values scatter about the glass's.", "atoms_in_the_cell": {"B": 30, "C": 5, "Fe": 68}, "structure": {"method": "A learned potential's quench, relaxed in r²SCAN by VASP.", "cubic_cell_side_angstrom": 9.945, "positions_angstrom": {"B": [[5.95, 1.21, 8.04], [8.85, 0.22, 7.4], [5.66, 4.58, 6.05], [1.12, 9.53, 5.53], [1.16, 4.93, 1.45], [2.11, 0.54, 2.83], [0.69, 0.81, 4.24], [1.89, 4.47, 7.61], [9.02, 0.26, 3.31], [2.58, 3.37, 8.93], [2.22, 0.34, 6.76], [3.94, 8.01, 7.04], [3.24, 2.43, 0.48], [8.31, 8.31, 9.89], [3.87, 2.12, 5.18], [4.41, 4.26, 2.9], [5.04, 0.08, 8.97], [4.72, 0.27, 3.5], [7.05, 8.23, 5.84], [2.19, 1.31, 1.27], [8.45, 4.0, 8.69], [5.24, 0.82, 5.15], [6.23, 3.87, 2.7], [1.76, 6.86, 3.91], [5.8, 0.88, 2.22], [5.12, 4.45, 9.57], [8.55, 8.55, 3.28], [0.84, 3.69, 6.4], [8.31, 1.47, 6.21], [6.93, 1.73, 5.06]], "C": [[0.33, 7.29, 7.48], [7.57, 5.58, 0.91], [1.39, 9.2, 9.19], [5.82, 6.92, 3.09], [7.99, 5.64, 4.41]], "Fe": [[7.37, 6.02, 6.29], [4.63, 6.37, 6.07], [6.36, 1.3, 0.22], [5.85, 8.11, 7.57], [3.95, 4.08, 4.95], [4.58, 6.45, 8.84], [0.34, 7.48, 9.4], [8.98, 9.44, 5.32], [7.87, 2.0, 8.22], [6.79, 0.2, 6.48], [5.82, 8.33, 0.11], [7.02, 3.89, 0.3], [1.88, 9.24, 1.02], [0.32, 7.26, 5.58], [5.58, 5.72, 1.43], [6.95, 0.05, 3.9], [2.09, 4.82, 3.22], [9.68, 4.75, 4.87], [5.37, 2.29, 3.74], [5.1, 2.93, 1.32], [2.16, 1.12, 8.91], [1.59, 6.86, 1.81], [8.69, 3.49, 6.64], [0.29, 1.24, 2.09], [1.78, 5.41, 9.45], [2.07, 5.36, 5.61], [7.95, 4.87, 2.62], [0.44, 3.1, 8.44], [0.87, 8.79, 3.57], [5.01, 8.65, 5.07], [7.59, 7.29, 1.63], [2.75, 0.58, 4.77], [6.49, 4.38, 7.9], [3.98, 4.52, 7.58], [2.26, 6.8, 7.55], [2.65, 8.03, 5.45], [3.39, 4.69, 1.03], [1.36, 3.11, 0.72], [0.44, 1.48, 6.5], [7.74, 9.86, 1.51], [3.85, 6.44, 3.46], [4.54, 2.45, 8.86], [3.09, 2.5, 2.78], [7.27, 3.73, 4.82], [9.89, 3.62, 2.63], [3.71, 7.43, 0.95], [8.9, 2.45, 0.41], [0.76, 9.11, 7.47], [7.31, 9.64, 8.79], [9.58, 0.24, 9.48], [9.66, 8.47, 1.53], [9.8, 5.44, 7.6], [5.56, 2.55, 6.45], [3.34, 8.81, 8.81], [9.01, 2.09, 4.39], [1.56, 2.82, 4.6], [9.6, 6.55, 3.22], [4.24, 0.37, 6.96], [4.1, 0.35, 0.94], [8.42, 7.99, 7.44], [7.3, 7.35, 4.15], [3.19, 8.67, 3.08], [9.4, 5.11, 0.34], [2.67, 2.54, 6.86], [5.48, 8.59, 2.44], [7.54, 2.2, 2.47], [5.85, 5.33, 4.07], [7.49, 6.41, 9.08]]}}, "density": {"method": "The volume that VASP's r²SCAN gave after the learned potential's quench.", "known_error": "Against 31 measured amorphous metals it was 3% high on average, and its root-mean-square error in a change was 9%.", "g_per_cm3": 7.06}}